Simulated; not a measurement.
{"formula": "CsRb2InP2", "space_group": "Ibam", "property": "orbital make-up of the electronic states", "method": {"name": "r²SCAN+rVV10, with Löwdin's projections of the states", "program": "our DFT code", "known_error": "In our tests on 61 crystals, our DFT code and VASP agreed within 0.05 eV on a centre and 1 point on a share nine times in ten, but another choice of orbitals often changes a share by 10 to 60% of itself, and typically moves a centre by 0.1 eV, or by 0.3 for an early metal's d and 0.7 for a metal's p."}, "notes": ["Our DFT code projects the states on free atoms' orbitals, made orthogonal by Löwdin's method, and our own script averages over energy, so counts and shares are approximate.", "A shell's centre is the mean energy of the middle 80% of its filled states, over all its element's atoms, and its marks are the means around their 10% and 90% points. Its count includes its share of the bonds, so a formally empty shell has one too.", "Energies are from the valence-band top, and states are counted down to −17 eV. A shell may have gaps between its marks, so its centre is a mean and needn't be a level. Weight in a distant band can pull a mark far out, and the centre too.", "The shares of the highest filled and the lowest empty state are means over any states that are degenerate with them. Those within 0.3 eV can differ, since a flatter band nearby can outweigh that state.", "The empty d shell of Cs isn't projected on, so the other atoms' shares take in part of that weight.", "These states are calculated without spin–orbit coupling, which would split Cs 5p, In 5p and Rb 4p."], "caution": "Some of these results are doubtful; see the notes after them.", "values": {"filled_shells": {"Cs 5p": {"electrons_per_atom": 5.9, "centre_eV": -9.58, "lower_mark_eV": -10.5, "upper_mark_eV": -8.6}, "Rb 4p": {"electrons_per_atom": 6.0, "centre_eV": -12.05, "lower_mark_eV": -12.2, "upper_mark_eV": -11.9}, "In 5s": {"electrons_per_atom": 1.1, "centre_eV": -5.32, "lower_mark_eV": -10.0, "upper_mark_eV": -3.7}, "In 5p": {"electrons_per_atom": 1.8, "centre_eV": null, "lower_mark_eV": null, "upper_mark_eV": -1.0}, "P 3p": {"electrons_per_atom": 4.4, "centre_eV": -1.09, "lower_mark_eV": -3.5, "upper_mark_eV": -0.2}}, "shares_within_0.3_eV_of_the_valence_band_top_percent": {"P 3p": 90, "the rest": 9}, "shares_within_0.3_eV_of_the_conduction_band_bottom_percent": {"P 3p": 11, "In 5s": 1, "the rest": 88}, "shares_of_the_highest_filled_state_percent": {"P 3p": 94, "the rest": 6}, "shares_of_the_lowest_empty_state_percent": {"P 3p": 3, "In 5s": 1, "the rest": 96}}, "structure": {"cell": {"a": 8.314, "b": 14.567, "c": 7.001}, "sites": [["Cs", "4a", 0, 0, 0.25], ["Rb", "8j", 0.2027, 0.3196, 0], ["In", "4b", 0.5, 0, 0.25], ["P", "8j", 0.1724, 0.5944, 0]], "relaxed_in": "r²SCAN+rVV10", "starting_structure": "a calculated one from the Alexandria database"}, "ground_state": {"method": "r²SCAN+rVV10", "program": "our DFT code", "energy_above_hull_meV_per_atom": 30, "magnetic_order": "none"}, "notes_on_the_results": {"notes": ["Part of In 5p lies far down, among the s bands, which pull its lower mark down to −10.0 eV, and can pull its centre too, which comes out at −3.99 eV, so neither is given as a value.", "The highest energy at which Cs 5p holds most of the states is −8.48 eV, with no empty range between that and the next filled states. The highest energy at which Rb 4p holds most of the states is −11.83 eV, and the next band begins 0.85 eV above that.", "The rest of the states lies in shells that aren't named, such as most elements' outer s, or in no orbital, as between the atoms. At the conduction-band bottom it is so large that the named shells are a poor description. Most metals' empty p shells aren't projected on, so their neighbours' counts and shares take in part of that weight.", "The remaining notes are on the crystal's structure and ground state.", "At its size, the gap in r²SCAN+rVV10 is typically 20 to 40% too narrow, by our tests, and can be under half the real one."]}, "run_times": {"this_property": ["Our DFT code, r²SCAN+rVV10 single point with density of states (12 atoms, 5×5×5 k-mesh, 9×9×9 k-mesh for the density of states): 50 s on 16 vCPUs (Intel Xeon)."]}}